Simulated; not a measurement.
{"formula": "Sc3Ni7Cu2", "space_group": "R-3m", "property": "electric field gradients and quadrupole couplings", "method": {"name": "r²SCAN", "program": "our DFT code", "known_error": "In our tests on 74 crystals, 83 quadrupole couplings of various elements lay typically 10% from the measured ones, and within 25% four times in five, though small ones can be far off."}, "notes": ["The gradients are for atoms at rest. Vzz is the tensor's principal value of largest size. A coupling is the size of eQVzz/h, for the isotope's tabulated quadrupole moment Q (Stone, IAEA, INDC(NDS)-0833, 2021). A site's number counts its element's sites in the structure's order."], "caution": "Some of these results are doubtful; see the notes after them.", "structure": {"cell": {"a": 4.814, "c": 23.486}, "sites": [["Sc", "3a", 0, 0, 0], ["Sc", "6c", 0, 0, 0.1397], ["Ni", "3b", 0, 0, 0.5], ["Ni", "18h", 0.1649, 0.8351, 0.2486], ["Cu", "6c", 0, 0, 0.3339]], "relaxed_in": "r²SCAN", "starting_structure": "a calculated one from the Alexandria database"}, "values": {"sites": {"Sc1": {"Vzz_1e21_V_per_m2": 2.43, "asymmetry": 0.0, "isotope": "45Sc", "quadrupole_coupling_size_MHz": 12.9, "highest_NQR_line_MHz": 2.76}, "Sc2": {"Vzz_1e21_V_per_m2": 0.41, "asymmetry": 0.0, "isotope": "45Sc", "quadrupole_coupling_size_MHz": 2.16, "highest_NQR_line_MHz": 0.463}, "Ni1": {"Vzz_1e21_V_per_m2": -1.89, "asymmetry": 0.0, "isotope": "61Ni", "quadrupole_coupling_size_MHz": 7.4, "highest_NQR_line_MHz": 3.7}, "Ni2": {"Vzz_1e21_V_per_m2": -3.78, "asymmetry": 0.67, "isotope": "61Ni", "quadrupole_coupling_size_MHz": 14.8, "highest_NQR_line_MHz": 7.94}, "Cu": {"Vzz_1e21_V_per_m2": -4.19, "asymmetry": 0.0, "Vzz_axis": "along c", "isotope": "63Cu", "quadrupole_coupling_size_MHz": 22.3, "highest_NQR_line_MHz": 11.1}}}, "ground_state": {"method": "r²SCAN", "program": "our DFT code", "energy_above_hull_meV_per_atom": 9, "magnetic_order": "none"}, "notes_on_the_results": {"notes": ["By Löwdin's projections, Cu's d orbitals hold 9.72 electrons, and dxy + dx²−y² − (dxz + dyz)/2 − dz² is +0.02, with z along the axis of Vzz. These counts move charge from anions to cations, so they compare only between sites with like neighbours, and to about 0.03 electron. A positive imbalance makes Vzz more positive, but uneven p orbitals, which aren't counted, often outweigh it.", "The gradient at Ni1 and Ni2 is less sure than the known error says. In our repeats of gradients over 0.3 × 10²¹ V/m² that passed our other checks, our DFT code's and VASP's sizes differed by over a quarter at 17 of 48 sites of Ni and 12 of 44 of Ir, against 4% of all others.", "At Sc1, Sc2, Ni1 and Ni2, a coarser mesh of k-points may change the gradient by up to a quarter, or by 0.04 × 10²¹ V/m² where it is small."]}, "run_times": {"this_property": ["Our DFT code, r²SCAN single point with electric field gradients (12 atoms, 1,323 k-points): 17 s on 16 vCPUs (AMD EPYC).", "Our DFT code, r²SCAN single point with electric field gradients (12 atoms, 500 k-points): 28 s on 4 vCPUs (AMD EPYC).", "Our DFT code, r²SCAN single point (12 atoms, 700 k-points): 48 s on 4 vCPUs (AMD EPYC).", "Together these used 9.6 vCPU-minutes."]}}